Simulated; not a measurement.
{"formula": "C4H8F4MoN2O4Zn", "space_group": "P3_121", "property": "refractive index and optical absorption", "method": {"name": "r²SCAN+rVV10 by independent particles, moved to HSE06's gap, without excitons, local fields, phonons or spin–orbit coupling", "program": "dft", "known_error": "In our tests on 54 crystals with direct gaps over 1.2 eV, it missed the refractive index measured below the gap by 3% on average, while Abbe numbers were about a quarter too high, and absorption near the edge was often only half the measured."}, "notes": ["The onsets share the error of HSE06's gap. In our tests on 35 oxides of early transition metals to which it gave over 4 eV, HSE06's gap was always wider than the measured one, mostly an edge of absorption, by 1.0 eV on average.", "Coordinates of k are in the reciprocal axes of the conventional cell.", "The remaining notes are on the crystal's structure and ground state.", "The gap in r²SCAN+rVV10 is typically 20 to 30% too narrow, by our tests."], "values": {"refractive_index_at_long_wavelengths": 1.71, "electronic_permittivity": 2.91, "refractive_index_at_589_nm": 1.73, "refractive_index_at_589_nm_by_polarisation": {"across c": 1.72, "along c": 1.77}, "birefringence_at_long_wavelengths": 0.048, "birefringence_at_589_nm": 0.057, "abbe_number": 33, "onset_of_direct_absorption_at_1_per_μm_eV": 4.74, "onset_above_band_gap_eV": 0.38, "onset_of_direct_absorption_at_10_per_μm_eV": 5.44, "direct_absorption_at_589_nm_per_μm": 0, "efficiency_of_an_ideal_solar_cell_0.5_μm_thick_by_direct_absorption_percent": 0.0}, "structure": {"cell": {"a": 7.169, "c": 16.018}, "sites": [["N", "3a", 0.0737, 0, "1/3"], ["N", "3a", 0.4623, 0, "1/3"], ["H", "6c", 0.0534, 0.3669, 0.4062], ["H", "6c", 0.0396, 0.8896, 0.4555], ["H", "6c", 0.1063, 0.4958, 0.7888], ["H", "6c", 0.1638, 0.5361, 0.9401], ["Zn", "3a", 0.7689, 0, "1/3"], ["Mo", "3b", 0.4612, 0, "5/6"], ["C", "6c", 0.0587, 0.3944, 0.734], ["C", "6c", 0.0593, 0.2009, 0.7341], ["O", "6c", 0.103, 0.3815, 0.9334], ["O", "6c", 0.1665, 0.6915, 0.1131], ["F", "6c", 0.1556, 0.8433, 0.7805], ["F", "6c", 0.1933, 0.5082, 0.2577]], "relaxed_in": "r²SCAN+rVV10", "starting_structure": "a measured one from the Crystallography Open Database"}, "ground_state": {"method": "r²SCAN+rVV10", "program": "dft", "energy_above_hull_meV_per_atom": 142, "magnetic_order": "none"}, "notes_on_the_results": {"notes": ["Every transition is moved up by 1.37 eV, which makes the least direct gap 4.37 eV, as in HSE06. That is also its band gap.", "The transition across r²SCAN+rVV10's least direct gap, at a point near k = (0, 0, 0.17), is forbidden or nearly so: its Kane energy 2|p|²/m is under 0.01 eV. The first transition at that point whose mean Kane energy is 1 eV or more lies 1.22 eV higher.", "Direct absorption that is under 1 per μm, but can still matter in a thick piece, begins at the least direct gap of 4.37 eV.", "Some polarisation reaches 1 per μm at 4.66 eV, and at 4.80 eV all of them do, a spread of 0.14 eV. By axis, it is first reached at 4.66 eV across c and 4.80 eV along c.", "Up to 11 eV, the mean ε₂, smoothed by 0.1 eV, has peaks of 3.2 at 5.7 eV, 4.6 at 6.9 eV and 1.8 at 8.8 eV."]}, "run_times": {"this_property": ["HSE06 single point with band energies (72 atoms, 36 k-points, bands at 4 k-points): 2.5 min on 32 vCPUs (AMD EPYC).", "r²SCAN+rVV10 single point with independent-particle optics (72 atoms, 36 k-points, 356 bands, k·p interpolation between the k-points): 67 s on 16 vCPUs (AMD EPYC).", "r²SCAN+rVV10 single point with independent-particle optics (72 atoms, 36 k-points, 1 k-point for the optics, 116 empty bands): 67 s on 16 vCPUs (AMD EPYC).", "Together these used 1.9 vCPU-hours."]}}